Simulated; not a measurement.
{"formula": "La3Bi5O12", "space_group": "I-43m", "property": "surface energy and band edges", "of": {"face": "(1 0 0)", "termination": "half a plane of La2Bi4, with Bi at 0.37 Å beneath it as cut"}, "method": {"name": "r²SCAN on a slab, with HSE06 for the band edges that are marked so", "program": "dft", "known_error": "In our tests on ten faces, ionisation energies were on average 0.4 eV off in HSE06 and 0.8 in r²SCAN, and up to 1.1 and 1.7 too low (MgO), and seven faces' affinities 0.3 and 0.4 eV off on average, and up to 0.9 and 1.2; the surface energy is untested."}, "notes": ["The band edges are the crystal's own, and leave out the face's states in the gap.", "The cut leaves half of one plane on each side, and a face that ends in a whole plane can have very different values.", "The cut breaks 6.2 La–O (2.40 to 2.73 Å) and 3.1 Bi–O (2.14 Å) bonds per nm², besides 6.2 Bi–O (2.80 Å) contacts, for the two new faces together.", "The slab is bare and stoichiometric. A learned potential (PET-OMat) chose its cut and starting positions, from which r²SCAN relaxed it, with its middle held. A reconstruction may have been missed.", "The remaining notes are on the crystal's structure and ground state.", "With spin–orbit coupling a gap in r²SCAN is usually too narrow, so it needn't be nearer the real one than the gap without."], "caution": "Some of these results are doubtful; see the notes after them.", "structure": {"cell": {"a": 11.355}, "sites": [["La", "12d", 0.25, 0.5, 0], ["Bi", "8c", 0.2446, 0.2446, 0.2446], ["Bi", "12e", 0.2786, 0, 0], ["O", "24g", 0.1032, 0.1032, 0.3884], ["O", "24g", 0.1359, 0.1359, 0.6621]], "relaxed_in": "r²SCAN", "starting_structure": "a guess, made by putting other elements into another crystal's structure, and relaxing or resizing it with learned potentials", "slab": {"atoms": 120, "thickness_A": 17.0, "surface_cell": {"a": 11.36, "b": 11.36, "gamma": 90.0}}}, "values": {"surface_energy_J_per_m2": 0.77, "ionisation_energy_eV": 4.83, "electron_affinity_eV": 1.54, "ionisation_energy_hse06_eV": 5.26, "electron_affinity_hse06_eV": 1.35, "gap_at_face_eV": 3.08, "filled_surface_states_above_valence_top_eV": 0.21, "tensile_surface_stress_averaged_over_directions_N_per_m": 0.3, "outer_atoms_move_out_from_slab_middle_A": {"La": -0.08, "Bi": -0.21}}, "ground_state": {"method": "r²SCAN", "program": "dft", "energy_above_hull_meV_per_atom": 0, "magnetic_order": "none"}, "notes_on_the_results": {"notes": ["Relaxing forms new Bi–O bonds of 2.11 Å in place of severed ones.", "It moves O atoms by up to 1.7 Å, so the values are of a face that has rearranged, and may no longer end as it was cut.", "The values leave out spin–orbit coupling, which takes the crystal's gap from 3.29 to 3.18 eV, and can move both band edges.", "The remaining notes are on the crystal's structure and ground state.", "The ground state's band edges weren't searched for again with spin–orbit coupling, so its gap with that may be too wide.", "Without spin–orbit coupling, a wide gap in r²SCAN of an oxide of Bi is typically within about 10% of the measured edge of absorption."]}, "run_times": {"this_property": ["The learned potential PET-OMat, first guess at the structure, which DFT may not use (40 atoms): 7 s on 4 vCPUs (Intel Xeon).", "The learned potential PET-OMat, screening and relaxations of candidate slabs, 6 runs: from 10 s (at most 128 atoms) to 7.5 min (at most 200 atoms, 3 faces) on 16 vCPUs (AMD EPYC), summing to 23 min.", "r²SCAN relaxation in a fixed cell, 4 runs (cell with vacuum): from 66 s (80 atoms, 4 k-points, 9 steps) to 2.5 min (200 atoms, 2 k-points, 7 steps) on 16 vCPUs (AMD EPYC), summing to 7.7 min.", "r²SCAN single point, 15 runs: from 26 s (80 atoms, 4 k-points, cell with vacuum) to 7.2 min (240 atoms, 16 k-points, cell with vacuum) on 16 vCPUs (AMD EPYC), summing to 40 min.", "r²SCAN single point, 4 runs (40 atoms): from 20 s (3×3×3 k-mesh) to 61 s (36 k-points) on 4 vCPUs (AMD EPYC), summing to 2.3 min.", "r²SCAN single point, 2 runs (200 atoms, 24 k-points, cell with vacuum): 7.7 to 9.0 min each on 32 vCPUs (AMD EPYC).", "r²SCAN single point with band energies, 2 runs (bands at 12 k-points, cell with vacuum): 3.4 min (120 atoms, 4 k-points) and 11 min (200 atoms, 6 k-points) on 16 vCPUs (AMD EPYC).", "r²SCAN single point with band energies, 2 runs (40 atoms, bands at 1 k-point): 17 s (2×2×2 k-mesh) and 25 s (3×3×3 k-mesh) on 4 vCPUs (AMD EPYC).", "HSE06 single point with band energies (40 atoms, 2×2×2 k-mesh, bands at 2 k-points): 64 s on 16 vCPUs (AMD EPYC).", "HSE06 single point, 2 runs (cell with vacuum): 4.6 min (120 atoms, 2 k-points) and 4.7 min (80 atoms, 4 k-points) on 16 vCPUs (AMD EPYC).", "Together these used 35 vCPU-hours.", "These runs were for 5 cuts of its faces together."]}}